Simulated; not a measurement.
{"formula": "FePd5Cu6", "space_group": "Immm", "property": "relaxed structure and formation energy", "method": {"name": "r²SCAN", "program": "dft", "known_error": "On magnetic metals in our tests, it missed measured formation enthalpies by 0.08 eV per atom and volumes by 2% on average. Its competing phases and elements may have used any of our builds. Put on one zero, their energies agreed within 0.13 meV per atom in nine of ten, but about one magnetic run in fifty ended in another state."}, "notes": ["A learned potential took the relaxation's first steps, and DFT finished it. No distortion of lower symmetry was looked for, except any that an order of spins or orbitals brings, so the crystal may be unstable against one.", "The hull is built from a list of measured and predicted phases of these elements, in the same method. Most of those were relaxed by a learned potential and then loosely by DFT, which in a few left the potential's cell as it was.", "In our tests the cohesive energies of 22 transition metals missed by 0.4 eV per atom on average, and a compound carries its elements' errors in proportion.", "The states at the Fermi level are averaged over about 0.1 eV.", "A label such as Pd1 counts that element's sites, in the structure's order.", "The formation energy is relative to ferromagnetic bcc Fe, fcc Pd (ferromagnetic in r²SCAN, unlike the real metal; the moments lower that metal by about 10 meV per Pd atom) and fcc Cu.", "Our list of phases has no other structure of this formula, so none was compared.", "r²SCAN puts the magnetic metals Cr, Fe and Co too low in energy beside many of their compounds, so one that has been made can seem unstable, most of all where that element is among its competing phases. In our tests, the formation energies of CoSb, Co₂P, Zr₂Co, HfCo₂, FeGe, FeSi and Cr₃Si lay about 0.1 to 0.2 eV per atom above measured ones, but those of Pt's alloys with Cr or Fe (CrPt₃, FePt, FePt₃ and Fe₃Pt) lay about as far below.", "r²SCAN can give a metal moments that are too large, or that the real one lacks, and can choose the wrong order."], "values": {"formation_energy_eV_per_atom": -0.079, "energy_above_hull_meV_per_atom": 62, "cohesive_energy_eV_per_atom": 4.12, "band_gap_eV": 0.0, "states_at_fermi_level_per_eV_per_atom": 0.5, "unenhanced_sommerfeld_coefficient_mJ_per_K2_per_mol_of_atoms": 1.19, "density_g_per_cm3": 10.23, "volume_Å3_per_atom": 13.11, "magnetic_order": "ferromagnetic", "kind_of_order_is_decided_in_this_method": true, "net_moment_μB_per_formula_unit": 4.17, "dimensions_of_bonding": 3, "is_polar": false, "nearest_neighbours_Å": {"Pd–Cu": 2.56, "Fe–Cu": 2.62}, "neighbours": {"Fe": "8 Cu (4 at 2.62 and 4 at 2.65 Å) and 4 Pd at 2.63 Å [cuboctahedron]", "Pd1": "8 Cu (4 at 2.58 and 4 at 2.61 Å) and 4 Pd at 2.75 Å [cuboctahedron]", "Pd2": "8 Cu (6 at 2.60 and 2 at 2.62 Å) and 4 Pd (2 at 2.75 and 2 at 2.78 Å) [cuboctahedron]", "Pd3": "8 Cu (2 at 2.56, 4 at 2.63 and 2 at 2.71 Å), 2 Fe at 2.63 Å and 2 Pd at 2.78 Å [cuboctahedron]", "Cu1": "6 Pd (2 at 2.56, 2 at 2.58 and 2 at 2.62 Å), 2 Fe at 2.65 Å and 4 Cu at 2.72 Å [cuboctahedron]", "Cu2": "7 Pd at 2.60 to 2.71 Å, 1 Fe at 2.62 Å and 4 Cu at 2.72 Å [cuboctahedron]"}, "shortest_distances_of_other_pairs_Å": {"Fe–Fe": 3.84}, "lowest_mixture_of_other_formulas": [{"formula": "FePd4Cu3", "space_group": "P4/mmm", "share_of_atoms": 0.667, "formation_energy_eV_per_atom": -0.161, "structure_is_from": "Alexandria"}, {"formula": "PdCu3", "space_group": "P4/mmm", "share_of_atoms": 0.333, "formation_energy_eV_per_atom": -0.102, "structure_is_from": "the Materials Project"}], "energy_above_that_mixture_meV_per_atom": 62}, "structure": {"cell": {"a": 3.84, "b": 7.092, "c": 11.554}, "sites": [["Fe", "2a", 0, 0, 0], ["Pd", "2d", 0.5, 0, 0.5], ["Pd", "4i", 0, 0, 0.3293], ["Pd", "4j", 0.5, 0, 0.1555], ["Cu", "4h", 0, 0.2428, 0.5], ["Cu", "8l", 0, 0.252, 0.1664]], "relaxed_in": "r²SCAN", "before_relaxation": {"source": "a calculated one from the Alexandria database", "space_group": "Immm", "cell": {"a": 3.879, "b": 7.227, "c": 11.618}, "sites": [["Fe", "2a", 0, 0, 0], ["Pd", "2d", 0.5, 0, 0.5], ["Pd", "4i", 0, 0, 0.3299], ["Pd", "4j", 0.5, 0, 0.1563], ["Cu", "4h", 0, 0.2447, 0.5], ["Cu", "8l", 0, 0.2508, 0.1658]]}}, "run_times": {"relaxation_and_ground_state": ["The learned potential PET-OMat, first guess at the structure, which DFT may not use (12 atoms): 11 s on 4 vCPUs (AMD EPYC).", "r²SCAN single point, 3 runs (12 atoms): from 21 s (189 k-points, light settings) to 33 s (189 k-points, spin-polarised, light settings) on 4 vCPUs (Intel Xeon), summing to 76 s.", "r²SCAN single point, 12 runs (spin-polarised): from 8 s (12 atoms, 300 k-points, light settings) to 3.0 min (48 atoms, 192 k-points) on 16 vCPUs, summing to 10 min.", "r²SCAN relaxation, 3 runs (spin-polarised): from 30 s (12 atoms, 288 k-points, 7 steps) to 5.1 min (48 atoms, 192 k-points, 5 steps) on 16 vCPUs (AMD EPYC), summing to 6.2 min.", "r²SCAN single point with band energies (12 atoms, 768 k-points, bands at 233 k-points, spin-polarised): 51 s on 16 vCPUs (AMD EPYC).", "Together these used 4.6 vCPU-hours."]}}